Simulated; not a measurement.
{"formula": "Yb(OH)2Cl", "space_group": "Pnma", "property": "band gap", "method": {"name": "HSE06, without phonons or spin–orbit coupling", "program": "dft", "known_error": "We have no test on such magnets, and in our tests on 44 magnetic insulators of 3d metals HSE06 missed the measured gap by 0.7 eV on average."}, "notes": ["Spin–orbit coupling, which is left out, splits a partly filled f shell, and may change this gap markedly.", "Coordinates of k are in the reciprocal axes of the conventional cell.", "The remaining notes are on the crystal's structure and ground state.", "r²SCAN binds trivalent Yb too weakly, by about 0.6 eV for each Yb atom beyond its usual error, and divalent YbCl₂ by 0.4, in our tests against measurement. It also puts Yb's filled 4f levels too high, which narrows the gap of a compound of divalent Yb or closes it.", "r²SCAN+rVV10 can choose the wrong magnetic order, or give one to a crystal that really has none."], "caution": "The crystal's structure or ground state is in some doubt; see the notes after the results.", "structure": {"cell": {"a": 12.559, "b": 3.53, "c": 6.111}, "sites": [["Yb", "4c", 0.0546, 0.25, 0.2485], ["O", "4c", 0.0453, 0.25, 0.6322], ["O", "4c", 0.4185, 0.25, 0.4986], ["H", "4c", 0.1165, 0.25, 0.6937], ["H", "4c", 0.3453, 0.25, 0.4484], ["Cl", "4c", 0.2869, 0.25, 0.8946]], "relaxed_in": "r²SCAN+rVV10", "starting_structure": "a measured one from the Crystallography Open Database"}, "values": {"band_gap_eV": 4.01, "gap_type": "indirect, but nearly direct", "valence_top_at": "Γ", "conduction_bottom_at": "zone-boundary point k = (0, 0.5, 0.5)", "least_direct_gap_eV": 4.03, "least_direct_gap_at": "Γ", "band_gap_with_spin_orbit_eV": null}, "ground_state": {"method": "r²SCAN+rVV10", "program": "dft", "energy_above_hull_meV_per_atom": 0, "band_gap_eV": 0.71, "band_gap_with_spin_orbit_eV": 0.76, "magnetic_order": "antiferromagnetic", "kind_of_order_is_decided_in_this_method": false}, "notes_on_the_results": {"notes": ["HSE06 with spin–orbit coupling isn't set up here for magnets. The change that the coupling makes in r²SCAN+rVV10 would leave a gap of 4.06 eV, but what it does to this partly filled shell there needn't hold in HSE06.", "The remaining notes are on the crystal's structure and ground state.", "The magnetic order is undecided, since the lowest states are too close to rank with confidence.", "The gap depends on the order: in r²SCAN+rVV10 and on the same k-points, another state, with a net moment of 0.5 μB per formula unit, has a gap that is 0.07 eV narrower."]}, "run_times": {"this_property": ["HSE06 single point with band energies (24 atoms, 24 k-points, bands at 5 k-points, spin-polarised): 8.9 min on 16 vCPUs (AMD EPYC)."]}}